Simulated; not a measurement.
{"title": "HCl splitting its H–Cl bond, from starts over TiCl₃ and O, on bare anatase TiO₂(001) (after 3 HCl)", "sort": "a cation's further halogenation", "process": "chemical etching, by neutral molecules or atoms in a vacuum, with no ions, light or solvent", "equation": "*TiCl₃ + HCl(g) → *TiCl₃–Cl + H (on 1 Cl)", "notation": "A star marks an atom that is bound to the rest of the solid, a dot a dangling bond, and (g) one molecule or atom in the gas. A cation is written with every halogen that touches it, shared ones included, and without its other anions, so that isn't its valence.", "surface": "bare anatase TiO₂(001). The surface had already been through *Ti + *O + HCl(g) → *Ti–Cl + *O–H. Then came *TiCl + *O + HCl(g) → *TiCl–Cl + *O–H. Then came *TiCl₂ + *O + HCl(g) → *TiCl₂–Cl + *O–H. Each earlier step gave the lowest such product that a search found, whatever its barrier. A freer search of one of those steps ended with another bond broken, and the search for this step didn't start from that form, whatever its energy.", "molecules": ["HCl, hydrogen chloride"], "series": [{"series": "A molecule parts over two of the surface's atoms (the etchant: HCl; the proton's relay: none; the earlier steps: 3 × HCl on one cation; the atoms to which its halves are drawn: a cation and O)", "what_changes": "the surface and its site", "here": "bare anatase TiO₂(001); Ti and O"}, {"series": "A molecule parts over two of the surface's atoms (the etchant: HCl; the proton's relay: none; the surface: bare anatase TiO₂(001); the atoms to which its halves are drawn: Ti and O; the earlier steps' gas: HCl)", "what_changes": "the number of earlier steps on that atom", "here": "3"}, {"series": "A molecule parts over two of the surface's atoms (the etchant: HX; the proton's relay: none; the surface: bare anatase TiO₂(001); the earlier steps: 3 × HX on one Ti; the atoms to which its halves are drawn: Ti and O)", "what_changes": "the halogen X", "here": "Cl"}], "method": {"slab": "The slab was cut from the bulk crystal, with 4 trilayers, of which the lowest 2 are held. Its back is bare and relaxed. For this record DFT relaxed all but the 54 held atoms of the slab's 114 (Ti₃₆H₃O₇₂Cl₃), in a periodic cell of 11.33 by 11.33 Å at 90° (1.28 nm²) that is 27.5 Å high.", "dft": "Plane-wave PAW DFT, with a cutoff of 540 eV (around which the plane waves fade out), a 2×2 mesh of k-points shifted from Γ by 0.5 and 0.5 of a step, Gaussian smearing of 0.01 eV and a dipole correction. Each gas is one molecule in a box, at the same cutoff. Structures were converged on r²SCAN+rVV10's own forces, to 0.03 eV/Å unless a doubt says otherwise, by our optimiser, in which a learned potential only chooses the next point. Each energy is then a single point with a search for lower electronic states, magnetic ones included. The values in HSE06-D3(BJ), rev-vdW-DF2, RPBE and ωB97M-V are such single points on r²SCAN+rVV10's structures, and not those methods' own minima or saddles. RPBE has no dispersion term, so can put a state that dispersion binds, as it does a large adsorbed molecule, far too high.", "search": "Paths were searched with the potential PET-MAD (PET-MAD-S 1.6, learned from r²SCAN without spin), with D3(BJ) added. From 2 choices of reacting atoms it relaxed 112 poses with the bonds half made, tried to climb from 17 of them to saddles, and drove the bonds from 26 other starts, and found 6 paths, repeats included. 5 of the lowest paths were then tried in DFT. The record gives one that runs downhill from the gas if there is one, and otherwise the lowest, preferring those without side reactions. Each saddle has a negative curvature in DFT, and was followed down on both sides. A lower path, or another reaction altogether, may exist. Any barrier between the gas and the path's start wasn't searched for in DFT. Beside those counts, a second search from 40 new starts, with another learned potential, offered DFT two further paths.", "zero_point_terms": "They are harmonic, from the vibrations of 11 atoms at and around the reacting bonds, with all the others held.", "warnings": "The optimiser's points go through the program's interface for dynamics, which can warn of a trajectory's energy whenever the search jumps to an unrelated structure. A real change of electronic state at a given structure shows against its single point, and is then listed as a doubt."}, "known_errors": ["This sort of step hasn't been checked against measurements. Where 17 saddles from the same search were set against experiments, mostly for small molecules on silicon and metals, r²SCAN+rVV10's energy from the gas was off by 0.38 eV on average (70% of their mean size), and too low in 16.", "In a random 44 steps with a whole barrier, a harder search from another seed moved that by a mean 0.04 eV (3%), and lowered no highest saddle by over 0.05 eV, but in two it found only a barrier 0.3 or 0.5 eV (5 or 48%) higher. Of eight with a partial or stray path, it lowered one by 1.05 eV (75% of those barriers' mean). Of 11 with no barrier, it gave a saddle in one. ", "Energies are electronic ones, extrapolated to no smearing, with no zero-point, thermal or entropy terms and no spin–orbit coupling. They hold for this slab and coverage, and the slab's size wasn't varied for this case.", "A surface that earlier steps prepared may not be in its lowest form. "], "doubts": ["This slab is the plain cut, which leaves out any reconstruction of the real clean face. An adsorbate can open its strained Ti–O–Ti bridges.", "Some of these results are doubtful; see the notes after them."], "reacting_bonds": {"mechanism_searched": "The molecule's Cl goes to Ti. Its H is drawn towards O, but may end elsewhere.", "site_and_mechanism": "over two bonded atoms", "bonds_to_form": ["Ti91–Cl115"], "bonds_to_break": ["Cl115–H116"], "pairs_that_the_search_drew_together": ["O100–H116"], "bonds_free_to_break_or_stay": ["Ti91–O100"]}, "outcome": "One saddle was found on the path. The reacting atom loses a halogen on the way, so the path doesn't end in the named product.", "values": [{"quantity": "barrier, for a later part of the step, on a path to another product", "definition": "The energy of the saddle less that of the path's start.", "eV": {"r²SCAN+rVV10": 0.1, "HSE06-D3(BJ)": 0.11, "rev-vdW-DF2": 0.06, "RPBE": -0.03, "ωB97M-V": 0.18}, "agreement": "The slab's 4 methods with dispersion span 0.12 eV.", "zero_point_term_to_add_eV": {"r²SCAN+rVV10": -0.03}}, {"quantity": "saddle's energy from the gas, for a later part of the step, on a path to another product", "definition": "The energy of the saddle less that of the reactants apart. It's negative where the saddle lies below the gas's level.", "eV": {"r²SCAN+rVV10": -0.37, "HSE06-D3(BJ)": -0.43, "rev-vdW-DF2": -0.29, "RPBE": 0.12, "ωB97M-V": -0.29}, "agreement": "The slab's 4 methods with dispersion agree on the sign, and span 0.14 eV, or 38% of r²SCAN+rVV10's value. RPBE, without dispersion, has the opposite sign to r²SCAN+rVV10.", "zero_point_term_to_add_eV": {"r²SCAN+rVV10": 0.05}}, {"quantity": "reverse barrier, for a part of the step, with further reactions", "definition": "The energy of the saddle less that of the path's end. It isn't that of the equation as written, since other bonds have changed too (in the path's end, Ti91–Cl109 parted).", "eV": {"r²SCAN+rVV10": 0.31, "HSE06-D3(BJ)": 0.33, "rev-vdW-DF2": 0.32, "RPBE": 0.52, "ωB97M-V": 0.42}, "agreement": "The slab's 4 methods with dispersion span 0.11 eV, or 35% of r²SCAN+rVV10's value.", "zero_point_term_to_add_eV": {"r²SCAN+rVV10": -0.01}}, {"quantity": "largest rise, on a path to another product", "definition": "Each method's own largest rise from one state to a later one, between the reactants and the products, among the states that it calculated. In r²SCAN+rVV10 it's from the path's start to the saddle.", "eV": {"r²SCAN+rVV10": 0.1, "HSE06-D3(BJ)": 0.11, "rev-vdW-DF2": 0.06, "RPBE": 0.15, "ωB97M-V": 0.18}, "agreement": "The slab's 4 methods with dispersion span 0.12 eV.", "zero_point_term_to_add_eV": {"r²SCAN+rVV10": -0.03}}, {"quantity": "adsorption energy", "definition": "The energy of the path's start less that of the reactants apart. It's negative where the gas binds, before it reacts. Only places near the reacting sites were searched.", "eV": {"HSE06-D3(BJ)": -0.54, "rev-vdW-DF2": -0.35, "RPBE": 0.15}, "zero_point_term_to_add_eV": {"r²SCAN+rVV10": 0.07}}, {"quantity": "reaction energy, with further reactions", "definition": "The energy of the path's end less that of the reactants apart. It's negative where the step releases energy. The product is the minimum in which this path ends, and may not be the lowest. It isn't that of the equation as written, since other bonds have changed too (in the path's end, Ti91–Cl109 parted).", "eV": {"r²SCAN+rVV10": -0.68, "HSE06-D3(BJ)": -0.76, "rev-vdW-DF2": -0.61, "RPBE": -0.4, "ωB97M-V": -0.71}, "agreement": "The slab's 4 methods with dispersion agree on the sign, and span 0.15 eV, or 22% of r²SCAN+rVV10's value. RPBE, without dispersion, has the same sign as r²SCAN+rVV10.", "zero_point_term_to_add_eV": {"r²SCAN+rVV10": 0.06}}], "states": {"about": "All of these are r²SCAN+rVV10's, unless a key names another method. An atom's number is its place in the cell, and a bonded neighbour is any atom within about 1.3 times the sum of the covalent radii, which at a saddle can be a mere contact. Energies count from the surface before the step, with any arriving gas far away. An imaginary wavenumber is from DFT's curvature along a direction that the optimiser's model gave, so its size is a lower limit. Stiff vibrations are the harmonic ones above 1300 cm⁻¹, of the atoms around the reacting bonds alone. A slab's gap and edges are those of the whole thin slab at its k-points, surface states and underside included, so they aren't the material's own. Those points omit Γ, so they can overstate even the slab's gap, and serve only to compare states. Where a molecule has no bound empty level, its LUMO is a state of its box. The dipole is the whole cell's, and is positive where its positive end is on top.", "in_order": [{"state": "the surface before the step", "is": "a minimum", "lengths_Å": {"Ti91–O100": 1.75}, "stiff_vibrations_per_cm": [3705], "bonded_neighbours_Å": {"Ti91": "O100 1.75, O88 1.99, O106 2.16, Cl113 2.26, Cl111 2.31, Cl109 2.71", "O100": "Ti91 1.75, Ti93 1.83"}, "bader_charges_e": {"Ti91": 2.23, "O100": -1.05}, "gap_eV": {"r²SCAN+rVV10": 2.49, "HSE06-D3(BJ)": 3.48}, "band_edges_from_the_vacuum_eV": {"r²SCAN+rVV10": {"highest_filled": -7.84, "lowest_empty": -5.35}, "HSE06-D3(BJ)": {"highest_filled": -8.43, "lowest_empty": -4.95}}, "dipole_e_Å": -0.79, "angles_deg": {"Ti91–O100–Ti93": 145}}, {"state": "the arriving gas", "is": "a molecule of HCl", "lengths_Å": {"Cl115–H116": 1.28}, "stiff_vibrations_per_cm": [2974], "bonded_neighbours_Å": {"Cl115": "H116 1.28", "H116": "Cl115 1.28"}, "bader_charges_e": {"Cl115": -0.29, "H116": 0.29}, "homo_lumo_gap_eV": {"r²SCAN+rVV10": 7.77, "HSE06-D3(BJ)": 8.29}}, {"state": "the path's start", "is": "a minimum", "lengths_Å": {"Ti91–Cl115": 3.41, "Cl115–H116": 1.29, "O100–H116": 2.76, "Ti91–O100": 1.8}, "stiff_vibrations_per_cm": [2905, 3768], "bonded_neighbours_Å": {"Ti91": "O100 1.80, O88 1.91, O90 2.06, O106 2.10, Cl113 2.30, Cl111 2.58", "O100": "Ti91 1.80, Ti93 1.84", "Cl115": "H116 1.29", "H116": "Cl115 1.29"}, "bader_charges_e": {"Ti91": 2.25, "O100": -1.07, "Cl115": -0.29, "H116": 0.31, "sum over the atoms from the gas": 0.02}, "gap_eV": {"r²SCAN+rVV10": 2.34, "HSE06-D3(BJ)": 3.39}, "dipole_e_Å": -0.87, "other_bonds_since_the_reactants": "O90–Ti91, Ti94–Cl109 and Ti97–Cl111 formed, and Ti91–Cl109, Ti94–O104 and Ti97–Cl109 parted"}, {"state": "the saddle", "is": "a saddle", "energy_eV": -0.37, "lengths_Å": {"Ti91–Cl115": 2.7, "Cl115–H116": 1.35, "O100–H116": 2.88, "Ti91–O100": 1.77}, "angles_deg": {"H116–Cl115–Ti91": 68, "O100–Ti91–Cl115": 82}, "imaginary_wavenumber_per_cm": 60, "stiff_vibrations_per_cm": [2131, 3718], "bonded_neighbours_Å": {"Ti91": "O100 1.77, O88 1.86, O106 2.01, Cl113 2.38, Cl115 2.70, Cl111 2.71", "O100": "Ti91 1.77, Ti93 1.85", "Cl115": "H116 1.35, Ti91 2.70", "H116": "Cl115 1.35"}, "bader_charges_e": {"Ti91": 2.25, "O100": -1.06, "Cl115": -0.38, "H116": 0.39, "sum over the atoms from the gas": 0.01}, "gap_eV": {"r²SCAN+rVV10": 2.33, "HSE06-D3(BJ)": 3.39}, "dipole_e_Å": -0.85, "other_bonds_since_the_reactants": "Ti94–Cl109 and Ti97–Cl111 formed, and Ti91–Cl109, Ti94–O104 and Ti97–Cl109 parted"}, {"state": "the path's end", "is": "a minimum", "energy_eV": -0.68, "lengths_Å": {"Ti91–Cl115": 2.25, "Cl115–H116": 2.59, "O100–H116": 3.41, "Ti91–O100": 1.77}, "stiff_vibrations_per_cm": [2863, 3682], "bonded_neighbours_Å": {"Ti91": "O100 1.77, O88 1.81, O106 2.11, Cl115 2.25, Cl111 2.58, Cl113 2.88", "O100": "Ti91 1.77, Ti93 1.85", "Cl115": "Ti91 2.25", "H116": "Cl113 1.29"}, "bader_charges_e": {"Ti91": 2.22, "O100": -1.08, "Cl115": -0.57, "H116": 0.34, "sum over the atoms from the gas": -0.23}, "gap_eV": {"r²SCAN+rVV10": 2.37, "HSE06-D3(BJ)": 3.44}, "dipole_e_Å": -0.45, "other_bonds_since_the_reactants": "Ti94–Cl109, Ti97–Cl111 and Cl113–H116 formed, and Ti91–Cl109, Ti91–Cl113, Ti94–O104 and Ti97–Cl109 parted"}]}, "structures": {"about": "Positions in Å of the reacting groups and the atoms that hold them, with the vacuum along +z. The minima and saddles are r²SCAN+rVV10's. The slab is periodic in its plane, so two bonded atoms may be printed a cell apart.", "the path's start": "O88 9.24 1.41 13.32; O90 9.37 -1.56 13.32; Ti91 9.47 0.02 14.63; Ti93 11.37 -1.94 13.58; O100 11.23 -0.31 14.43; O106 7.46 -0.56 14.51; Cl111 8.08 1.78 15.90; Cl113 9.50 -1.05 16.66; Cl115 11.54 2.18 16.28; H116 11.70 1.02 16.81", "the saddle": "O88 9.16 1.34 13.50; O90 9.40 -1.71 13.20; Ti91 9.52 0.19 14.92; Ti93 11.36 -1.96 13.58; O100 11.15 -0.43 14.59; O106 7.87 -0.96 14.97; Cl111 7.50 1.68 15.94; Cl113 9.74 -0.36 17.22; Cl115 10.90 2.27 15.95; H116 10.72 1.29 16.86", "the path's end": "O88 9.20 1.41 13.49; O90 9.43 -2.02 13.14; Ti91 9.60 0.52 15.01; Ti93 11.34 -2.01 13.60; O100 10.96 -0.55 14.67; O106 8.04 -0.89 14.93; Cl111 7.48 1.66 15.96; Cl113 9.66 -0.70 17.63; Cl115 10.80 2.09 16.10; H116 10.44 0.28 17.93"}, "notes_on_the_results": {"doubts": ["By the path's start, Ti94–O104 parted too. The search didn't ask for that, and the energies include it.", "By the saddle, Ti94–Cl109 formed too. The search didn't ask for that, and the energies include it.", "By the path's end, Ti91–Cl109 parted too. The search didn't ask for that, and the energies include it.", "One of the potential's lowest adsorbed complexes reacted as DFT relaxed it, by this step or another, so there may be a way with no barrier.", "By the path's start O104, Cl109 and Cl111 have already moved by over 1 Å, with O90–Ti91, Ti94–Cl109 and Ti97–Cl111 formed, and Ti91–Cl109, Ti94–O104 and Ti97–Cl109 parted. No saddle was located for that, and one may lie higher."]}, "run_times": ["search for the lowest product with the learned potential PET-MAD and D3(BJ), 5 runs (110 to 116 atoms): 469 to 859 s each on 16 vCPUs (AMD EPYC).", "r²SCAN+rVV10 relaxation, with the learned potential PET-MAD choosing the steps, 15 runs (108 to 116 atoms): 90 to 637 s each on 16 vCPUs (AMD EPYC, Intel Xeon).", "r²SCAN+rVV10 single point, with a search for lower electronic states, 18 runs (108 to 116 atoms): 247 to 1,159 s each on 16 vCPUs (AMD EPYC, AMD EPYC 9755, Intel Xeon, Intel Xeon 6975P-C).", "r²SCAN+rVV10 relaxation of a molecule in the DFT code, with the learned potential PET-MAD choosing the steps (2 atoms): 11 s on 8 vCPUs (AMD EPYC).", "r²SCAN+rVV10 single point of a molecule in the DFT code, with a search for lower electronic states (2 atoms): 15 s on 8 vCPUs (AMD EPYC).", "relaxations with the learned potential PET-MAD and D3(BJ) (114 atoms): 521 s on 8 vCPUs (AMD EPYC).", "search for the step's paths with the learned potential PET-MAD and D3(BJ) (116 atoms): 10,035 s on 16 vCPUs (AMD EPYC).", "starts for a second search with the learned potential PET-MAD and D3(BJ) (116 atoms): 663 s on 8 vCPUs (AMD EPYC).", "searches for saddles and their ends with a learned potential, and not DFT (116 atoms): 227 s on one shared H100.", "single points on a second search's paths with the learned potential PET-MAD and D3(BJ) (116 atoms): 135 s on 4 vCPUs (AMD EPYC).", "r²SCAN+rVV10 search for saddles and their ends in the DFT code, with the learned potential PET-MAD choosing the steps (116 atoms): 3,080 s on 16 vCPUs (Intel Xeon).", "rev-vdW-DF2 single point of a molecule in the DFT code, with a search for lower electronic states (2 atoms): 12 s on 8 vCPUs (AMD EPYC).", "RPBE single point of a molecule in the DFT code, with a search for lower electronic states (2 atoms): 6 s on 8 vCPUs (AMD EPYC).", "HSE06-D3(BJ) single point of a molecule in the DFT code, with a search for lower electronic states (2 atoms): 14 s on 8 vCPUs (AMD EPYC).", "ωB97M-V single point of a molecule in the DFT code, with a search for lower electronic states (2 atoms): 33 s on 8 vCPUs (AMD EPYC).", "rev-vdW-DF2 single point, with a search for lower electronic states (114 atoms): 110 s on 16 vCPUs (AMD EPYC).", "RPBE single point, with a search for lower electronic states (114 atoms): 114 s on 16 vCPUs (AMD EPYC).", "HSE06-D3(BJ) single point, with a search for lower electronic states (114 atoms): 36 s on one H100.", "ωB97M-V single point, with a search for lower electronic states (114 atoms): 89 s on one H100.", "rev-vdW-DF2 single points on 3 structures in the DFT code, with a search for lower electronic states (116 atoms): 769 s on 16 vCPUs (Intel Xeon).", "RPBE single points on 3 structures in the DFT code, with a search for lower electronic states (116 atoms): 1,165 s on 16 vCPUs (Intel Xeon).", "HSE06-D3(BJ) single points on 3 structures in the DFT code, with a search for lower electronic states (116 atoms): 98 s on one H100.", "ωB97M-V single points on 3 structures in the DFT code, with a search for lower electronic states (116 atoms): 283 s on one H100.", "r²SCAN+rVV10 force constants by finite differences in the DFT code, 4 runs (114 to 116 atoms): 1,116 to 3,757 s each on 16 vCPUs (AMD EPYC, Intel Xeon, Intel Xeon Platinum 8259CL).", "r²SCAN+rVV10 force constants by finite differences in the DFT code (2 atoms): 27 s on 8 vCPUs (AMD EPYC)."]}